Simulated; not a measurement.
{"formula": "InNbO4", "space_group": "Cmmm", "property": "refractive index and optical absorption", "method": {"name": "r²SCAN by independent particles, moved to HSE06's gap, without excitons, local fields, phonons or spin–orbit coupling", "program": "dft", "known_error": "In our tests on 54 crystals with direct gaps over 1.2 eV, it missed the refractive index measured below the gap by 3% on average, while Abbe numbers were about a quarter too high, and absorption near the edge was often only half the measured."}, "notes": ["The onsets share the error of HSE06's gap. In our tests on 25 oxides of early transition metals to which it gave 2 to 4 eV, HSE06 missed the measured gap, mostly an edge of absorption, by 0.4 eV on average, and was usually too wide.", "The remaining notes are on the crystal's structure and ground state.", "The gap in r²SCAN is typically 20 to 30% too narrow, by our tests."], "caution": "The crystal's structure or ground state is in some doubt; see the notes after the results.", "structure": {"cell": {"a": 6.753, "b": 6.974, "c": 3.148}, "sites": [["In", "2a", 0, 0, 0], ["Nb", "2c", 0.5, 0, 0.5], ["O", "4h", 0.2106, 0, 0.5], ["O", "4i", 0, 0.3182, 0]], "relaxed_in": "r²SCAN", "starting_structure": "a calculated one from the Alexandria database"}, "values": {"refractive_index_at_long_wavelengths": 2.17, "electronic_permittivity": 4.69, "refractive_index_at_589_nm": 2.23, "refractive_index_at_589_nm_by_polarisation": {"along a": 2.31, "along b": 2.06, "along c": 2.32}, "birefringence_at_long_wavelengths": 0.232, "birefringence_at_589_nm": 0.252, "abbe_number": 24, "onset_of_direct_absorption_at_1_per_μm_eV": 4.32, "onset_above_band_gap_eV": 0.74, "onset_of_direct_absorption_at_10_per_μm_eV": 5.13, "direct_absorption_at_589_nm_per_μm": 0, "efficiency_of_an_ideal_solar_cell_0.5_μm_thick_by_direct_absorption_percent": 0.0}, "ground_state": {"method": "r²SCAN", "program": "dft", "energy_above_hull_meV_per_atom": 55, "magnetic_order": "none"}, "notes_on_the_results": {"notes": ["Every transition is moved up by 1.05 eV, which makes the least direct gap 3.58 eV, as in HSE06. That is also its band gap.", "The transition across r²SCAN's least direct gap, at Γ, is forbidden or nearly so: its Kane energy 2|p|²/m is under 0.01 eV. The first transition at that point whose mean Kane energy is 1 eV or more lies 0.83 eV higher.", "Direct absorption that is under 1 per μm, but can still matter in a thick piece, begins at the least direct gap of 3.58 eV.", "Some polarisation reaches 1 per μm at 4.27 eV, and at 4.47 eV all of them do, a spread of 0.19 eV. By axis, it is first reached at 4.32 eV along a, 4.27 eV along b and 4.47 eV along c.", "Up to 11 eV, the mean ε₂, smoothed, has peaks of 12 at 5.8 eV and 5.1 at 10.3 eV.", "The remaining notes are on the crystal's structure and ground state.", "The crystal lies 55 meV per atom above another structure of this formula, a measured one (COD 1524100) in space group P2/c."]}, "run_times": {"this_property": ["HSE06 single point (6 atoms, 128 k-points): 8 s on 16 vCPUs (AMD EPYC).", "r²SCAN single point with independent-particle optics, 2 runs (6 atoms, 192 k-points): 6 s (1 k-point for the optics, 15 empty bands) and 69 s (23 empty bands) on 4 vCPUs (AMD EPYC).", "Together these used 7.1 vCPU-minutes."]}}